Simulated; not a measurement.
{"formula": "Y2Rh2Pd", "space_group": "P4/mbm", "property": "optical response and colour of a metal", "method": {"name": "r²SCAN", "program": "dft", "known_error": "In our tests on 21 metals, its reflectance near 633 nm missed the measured one by 4 percentage points in the median, but by 19 to 28 in copper, TiN and AuAl₂, and in an earlier test by 38 in VN."}, "notes": ["The spectrum is that of independent particles, without local fields or spin–orbit coupling. The free electrons' damping isn't calculated, but taken as 0.1 eV. The transitions between bands are smeared by 0.1 eV, and their lifetimes, which would smooth peaks and dips, are left out.", "A reflectance is a flat surface's at normal incidence, and the colour is that of its mirror reflection in daylight. They and ε are means over polarisations. The film is free-standing and has that mean ε, and the sunlight is AM1.5G. The sphere is far smaller than the wavelength, and a value for a range is a mean over photon energy.", "The lowest plasmon is taken as the first energy at which ε₁ rises through zero with an ε₂ under 2, or under 5 if that zero is sharp. The strongest peak of energy loss can lie far higher. Over 8 eV ε₁ often grazes zero, so the plasmon can be many eV wide, and another zero could have counted. Its energy hasn't been tested against measurement."], "values": {"unscreened_plasma_energy_of_free_electrons_eV": 2.96, "least_unscreened_plasma_energy_over_polarisations_eV": 2.64, "polarisation_of_plasmon_and_onset": "along c", "lowest_plasmon_eV": 10.98, "interband_onset_eV": null, "reflectance_percent": {"450 nm": 58, "550 nm": 57, "633 nm": 59, "650 nm": 59}, "permittivity_at_633_nm": {"ε1": 1.6, "ε2": 29}, "interband_ε2": {"0.5 eV": 34, "0.75 eV": 37, "1 eV": 32, "1.25 eV": 28, "1.5 eV": 29, "2 eV": 28, "3 eV": 16, "5 eV": 7.6}, "colour_CIELAB": {"L*": 81, "a*": 1, "b*": -1, "C*": 1}, "sunlight_absorbed_by_an_opaque_piece_percent": 42, "daylight_through_a_10_nm_film_percent": 17, "width_of_hyperbolic_range_eV": 0.0, "absorption_of_a_small_sphere_in_water_um2_per_um3": {"400 to 700 nm": 12, "700 to 1350 nm": 3.9}, "mean_interband_ε2_from_800_to_2500_nm": 32}, "structure": {"cell": {"a": 7.157, "c": 3.832}, "sites": [["Y", "4g", 0.177, 0.677, 0], ["Rh", "4h", 0.3694, 0.8694, 0.5], ["Pd", "2b", 0, 0, 0.5]], "relaxed_in": "r²SCAN", "starting_structure": "a calculated one from the Alexandria database"}, "ground_state": {"method": "r²SCAN", "program": "dft", "energy_above_hull_meV_per_atom": 74, "magnetic_order": "none"}, "notes_on_the_results": {"notes": ["The free electrons' plasma energy is 2.96 eV (2.6 across c and 3.5 along c). The plasmon is given for light polarised along c, where the crystal conducts best. That polarisation's ε₁ first rises through zero at 0.66 eV, but with an ε₂ of 27 that is too damped to count as a plasmon. The lowest zero that is sharp, or has little loss, is the plasmon at 10.98 eV.", "For light polarised along c, the ε₂ of the transitions between bands is already over 1 at 0.3 eV, the lowest energy that is looked at, so no onset is given. A clear window, in which it stays under 1 just above the plasmon, is looked for only where the plasmon lies under 5 eV.", "The absorption of a small sphere of it in water has no strong, clear peak between 0.5 and 5 eV, but rises to 71 μm² per μm³ by 5 eV. The sphere's plasmon needs ε₁ near −3.5 and a small ε₂.", "From 1.98 eV to 2.30 eV, ε₁ is negative for one polarisation and positive for another, and that is the widest of several such stretches. But to count as hyperbolic it has to be larger in size than ε₂ in both, and no such range is 0.05 eV wide. Within that stretch it comes nearest at 2.16 eV, where ε is −1.5 + 25i across c and 2.9 + 28i along c."]}, "run_times": {"this_property": ["r²SCAN single point with independent-particle optics (10 atoms, 300 k-points, 150-point k-mesh for the optics, 182 bands, k·p interpolation between the k-points): 1.7 min on 4 vCPUs (AMD EPYC)."]}}